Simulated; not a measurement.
{"formula": "Sr2ZnFeO6", "space_group": "Fm-3m", "property": "electric field gradients and quadrupole couplings", "method": {"name": "r²SCAN+U (U = 2.5 eV on Fe)", "program": "dft", "known_error": "In our tests on 74 crystals, none a known magnet or with a U, 83 quadrupole couplings lay typically 10% from the measured ones, but small ones can be far off, and in four salts with nearly degenerate d orbitals Fe's Mössbauer splittings were mostly 1.6 to 3 times too large."}, "notes": ["The gradients are for atoms at rest. Vzz is the tensor's principal value of largest size. A coupling is the size of eQVzz/h, for the isotope's tabulated quadrupole moment Q (Stone, IAEA, INDC(NDS)-0833, 2021).", "The gradients are those of the magnetic state, whose order, uneven filling of the orbitals or slight distortion can give a site a gradient or an asymmetry that the structure's symmetry forbids. Where it makes a site's atoms differ, the largest is given. An NQR line leaves out the hyperfine field of that order, which would split it.", "The remaining notes are on the crystal's structure and ground state.", "r²SCAN+U can choose the wrong magnetic order, or give one to a crystal that really has none."], "caution": "The crystal's structure or ground state is in some doubt; see the notes after the results.", "structure": {"cell": {"a": 7.744}, "sites": [["Sr", "8c", 0.25, 0.25, 0.25], ["Zn", "4a", 0, 0, 0], ["Fe", "4b", 0.5, 0.5, 0.5], ["O", "24e", 0.2609, 0, 0]], "relaxed_in": "r²SCAN+U (U = 2.5 eV on Fe)", "starting_structure": "a calculated one from the Open Quantum Materials Database"}, "values": {"sites": {"Sr": {"Vzz_1e21_V_per_m2": 0.0}, "Zn": {"Vzz_1e21_V_per_m2": 0.0}, "Fe": {"Vzz_1e21_V_per_m2": 0.0}, "O": {"Vzz_1e21_V_per_m2": 10.2, "asymmetry": 0.0, "Vzz_axis": "along ⟨100⟩ (along its bonds to Fe and Zn)", "isotope": "17O", "quadrupole_coupling_size_MHz": 6.33, "highest_NQR_line_MHz": 1.9}}}, "ground_state": {"method": "r²SCAN+U", "program": "dft", "energy_above_hull_meV_per_atom": 79, "magnetic_order": "ferromagnetic"}, "notes_on_the_results": {"notes": ["Among the atoms of O, Vzz lies along 3 different directions.", "By Löwdin's projections, O's p orbital along the axis of Vzz holds 1.51 electrons, and the two across it 1.72 each on average. These counts move charge from anions to cations, so they compare only between sites with like neighbours, and to about 0.03 electron. In our tests such counts followed large changes of a gradient, but not always those of about 10%.", "The remaining notes are on the crystal's structure and ground state.", "The Fe ions lie on a symmetry axis and, by a rough count from the net moment, may have their d level partly filled. Uniform strains that split it led to no clearly lower state, but no run started from a Jahn–Teller distortion that alternates from ion to ion. So r²SCAN+U could have missed a gap that needs such a distortion, or an order of the orbitals or charges.", "The electrons with a U may settle in several states, and this is the lowest that a search found in this cell.", "The crystal comes out as a metal with its U, which suits insulators: a U favours moments, and an order of charges or orbitals that would open a gap can be missed."]}, "run_times": {"this_property": ["r²SCAN+U single point with electric field gradients, 2 runs (10 atoms, spin-polarised): 15 s (12×12×12 k-mesh) and 21 s (15×15×15 k-mesh) on 16 vCPUs (AMD EPYC).", "r²SCAN+U single point (10 atoms, 1,024 k-points, spin-polarised): 30 s on 4 vCPUs (AMD EPYC).", "Together these used 12 vCPU-minutes."]}}